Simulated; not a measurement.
{"formula": "K4TlPu3O12", "space_group": "Fmmm", "property": "refractive index and optical absorption", "method": {"name": "r²SCAN by independent particles, moved to HSE06's gap, without excitons, local fields, phonons or spin–orbit coupling", "program": "dft", "known_error": "We have no test on magnets, and in our tests on 54 other crystals with direct gaps over 1.2 eV, it missed the refractive index measured below the gap by 3% on average."}, "notes": ["Spin–orbit coupling, which is left out, splits a partly filled f shell, and may change the gap and this spectrum markedly.", "The onsets share the error of HSE06's gap. We have no test on such magnets, and in our tests on four magnetic dioxides of actinides HSE06 missed the measured gap by 0.3 eV on average.", "The remaining notes are on the crystal's structure and ground state.", "A partly filled 5f shell has several states in r²SCAN, and a calculation can end in one that is up to 0.1 eV per atom above the lowest, with another gap and another ranking of the magnetic orders. An order of the 5f electrons can distort a crystal far more here than it really does: in our tests it strained a cubic one by 3.5%.", "r²SCAN puts the filled 5f levels of plutonium too high and the empty ones too low, so the real gap may be much wider than r²SCAN's, as it was by 1.5 to 2 eV in our tests of three dioxides.", "With spin–orbit coupling a gap in r²SCAN is usually too narrow, so it needn't be nearer the real one than the gap without.", "r²SCAN can choose the wrong magnetic order, or give one to a crystal that really has none."], "caution": "Some of these results are doubtful; see the notes after them.", "structure": {"cell": {"a": 8.717, "b": 12.163, "c": 12.482}, "sites": [["K", "8d", 0.25, 0, 0.25], ["K", "8e", 0.25, 0.25, 0], ["Tl", "4a", 0, 0, 0], ["Pu", "4b", 0, 0, 0.5], ["Pu", "8c", 0, 0.25, 0.25], ["O", "8f", 0.25, 0.25, 0.25], ["O", "8g", 0.2879, 0, 0], ["O", "16m", 0, 0.1234, 0.3821], ["O", "16m", 0, 0.1371, 0.1531]], "relaxed_in": "r²SCAN", "starting_structure": "a calculated one from the Alexandria database"}, "values": {"refractive_index_at_long_wavelengths": 2.34, "electronic_permittivity": 5.47, "refractive_index_at_589_nm": 2.5, "refractive_index_at_589_nm_by_polarisation": {"along a": 2.2, "along b": 2.58, "along c": 2.69}, "birefringence_at_long_wavelengths": 0.07, "birefringence_at_589_nm": 0.491, "abbe_number": null, "onset_of_direct_absorption_at_1_per_μm_eV": 1.66, "onset_above_band_gap_eV": 0.24, "onset_of_direct_absorption_at_10_per_μm_eV": 2.61, "direct_absorption_at_589_nm_per_μm": 4.9, "efficiency_of_an_ideal_solar_cell_0.5_μm_thick_by_direct_absorption_percent": 24.9}, "ground_state": {"method": "r²SCAN", "program": "dft", "energy_above_hull_meV_per_atom": 41, "magnetic_order": "antiferromagnetic"}, "notes_on_the_results": {"notes": ["Every transition is moved up by 0.84 eV, which makes the least direct gap 1.54 eV, as in HSE06. The band gap in HSE06 is 1.42 eV, and without phonons nothing is absorbed between the two.", "The transition across r²SCAN's least direct gap is forbidden or nearly so: its Kane energy 2|p|²/m is under 0.01 eV. The first transition at that point whose mean Kane energy is 1 eV or more lies 2.41 eV higher.", "Some polarisation reaches 1 per μm at 1.65 eV, and at 1.75 eV all of them do, a spread of 0.10 eV. By axis, it is first reached at 1.66 eV along a, 1.65 eV along b and 1.75 eV along c.", "Up to 9 eV, the mean ε₂, smoothed by 0.1 eV, has peaks of 1.8 at 1.8 eV, 3.7 at 2.8 eV and 7.7 at 4.9 eV.", "Light of 589 nm lies above the direct gap, so the index there is the real part of a complex one, which we haven't tested and which can change fast with the wavelength. The mean index rises by 0.1726 from 656 to 486 nm, for an Abbe number of 8.7, which doesn't count, since the crystal absorbs at or near those wavelengths.", "Sunlight (AM1.5G) offers 32.0 mA/cm² above the band gap of 1.42 eV, of which a film 500 nm thick on a mirror, with no reflection at its front, absorbs 24.2 by direct transitions. With only the radiative loss of a perfect absorber with that gap, a film's efficiency would be 24.9%. That is as uncertain as the absorption near the edge.", "The shift exceeds the gap that it corrects, so the strength of the absorption near the edge is uncertain. Where that absorption is strong, the index is uncertain too, even at long wavelengths. In a magnet one shift for all transitions is crude, and those within an ion's own shell, which colour many such crystals, are missing. With Tl and Pu, spin–orbit coupling could lower the edge by anything from almost nothing to about 1.2 eV, and no value from this spectrum is corrected for that. If p, d or f levels of Tl and Pu form a band edge, spin–orbit coupling mixes them, which can brighten a weak or forbidden transition, though not one that parity forbids, and can shrink the spread between polarisations. r²SCAN misplaces the f levels of Pu, so the transitions from or to them are unreliable.", "The remaining notes are on the crystal's structure and ground state.", "The crystal's relaxation began in space group Im-3m with 20 atoms in the primitive cell, and didn't keep that symmetry.", "The ground state's moments on plutonium are the spins alone, without the orbital moments that spin–orbit coupling brings. The real moments on plutonium, and their order, may be quite different, or they may vanish.", "The ground state's band edges weren't searched for again with spin–orbit coupling, so its gap with that may be too wide."]}, "run_times": {"this_property": ["HSE06 single point with band energies, 2 runs (40 atoms, 16 k-points, bands at 3 k-points, spin-polarised): 23 to 24 min each on 32 vCPUs (Intel Xeon).", "PBEsol+U single point, 2 runs (40 atoms, 4 k-points, spin-polarised): 48 to 89 s each on 4 vCPUs (Intel Xeon).", "PBEsol+U search for the lowest filling of the orbitals (40 atoms, 4 k-points, spin-polarised, light settings): 4.2 min on 4 vCPUs (Intel Xeon).", "r²SCAN single point with independent-particle optics, 2 runs (40 atoms, 128 k-points, spin-polarised): 11 min (1 k-point for the optics, 125 empty bands) and 3.4 h (206 empty bands, k·p interpolation between the k-points) on 16 vCPUs (Intel Xeon).", "Together these used 82 vCPU-hours."]}}